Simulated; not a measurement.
{"formula": "CdSiP2", "space_group": "I-42d", "property": "the electronic and static permittivities, Born charges and optical vibrations at Γ", "method": {"name": "the dielectric response, starting from the crystal as relaxed in HSE06+D3", "program": "our DFT code", "run_in": "HSE06+D3", "by_quantity": ["birefringence: HSE06+D3, of the electrons alone, at long wavelengths; in size", "refractive index: HSE06+D3, of the electrons alone, at long wavelengths"], "in_general": "Perturbation theory gives the electronic permittivity and, except in most magnets, the Born charges. Where it can't take the ground state's functional, another stands in. Harmonic vibrations give the ions' part. Against measurements, r²SCAN's electronic permittivity was typically 5% off (HSE06's 2%), at worst 31% high or 66% low, and the top frequency 3%. Across 120 crystals, r²SCAN's static permittivity was typically 4% off below 20, and 21% above. Our DFT code gives the electrons' response and force constants. A repeat uses VASP. Our own scripts take slopes where runs give only forces or Berry phases, impose symmetry and sum rules, find the modes, and apply Gonze and Lee's formulas.", "caveats": ["Our DFT code calculated the response to a field and the vibrations at Γ by perturbation theory in HSE06+D3, for the relaxed crystal. The force constants come from a coarser k-mesh than usual, and are corrected by the change that r²SCAN shows between the two. The field's k-mesh was a little too coarse. So the response is corrected by two thirds of the change that r²SCAN shows from that mesh to a converged one, since HSE06's electronic permittivity changed by about that share in our tests.", "Those differ slightly, which adds to the error of any difference between the runs, and can by itself fail a check."]}, "structure": {"cell": {"a": 5.627, "c": 10.341}, "sites": [["Cd", "4a", 0, 0, 0], ["Si", "4b", 0, 0, 0.5], ["P", "8d", 0.2956, 0.25, 0.125]], "relaxed_in": "HSE06+D3", "starting_structure": "a calculated one from the Open Quantum Materials Database"}, "values": {"electronic_permittivity": 8.94, "static_permittivity": 11.0, "refractive_index": 2.99, "birefringence": 0.055, "lowest_optical_vibration_at_Γ_in_cm⁻¹": 68, "highest_vibration_at_Γ_without_the_longitudinal_shift_in_cm⁻¹": 516, "highest_vibration_at_Γ_with_the_longitudinal_shift_in_cm⁻¹": 539}, "notes_on_the_results": {"notes": ["Our DFT code calculated the response to a field and the vibrations at Γ by perturbation theory in HSE06+D3, for the relaxed crystal. The force constants come from a coarser k-mesh than usual, and are corrected by the change that r²SCAN shows between the two. The field's k-mesh was a little too coarse. So the response is corrected by two thirds of the change that r²SCAN shows from that mesh to a converged one, since HSE06's electronic permittivity changed by about that share in our tests. Uncorrected, its mean is 8.65.", "Electronic permittivity ε∞, with the ions held: 9.05 in the plane of a and b and 8.72 along c, with a mean of 8.94. Well below the gap and above the vibrations, the mean gives a refractive index of 2.990, and the birefringence is 0.055, with the lower index for a field along c.", "Born charges in e, as means over directions: Cd +1.92 (principal values +1.59, +2.08 and +2.08), Si +2.31, P −2.11 (principal values −2.42, −2.10 and −1.82).", "Static permittivity, with the ions free and the cell held: 11.2 in the plane of a and b and 10.7 along c, with a mean of 11.0. Of the 2.09 that the ions add to the mean, 0.48 comes from the vibration at 515 cm⁻¹ (kinetic energy 52% Si and 48% P), 0.37 from that at 161 cm⁻¹ (34% P, 33% Cd and 32% Si) and 0.36 from that at 309 cm⁻¹ (85% P). The polar vibrations' mean frequency, weighted by what each adds and taken over inverse squares, is 276 cm⁻¹. That leaves out those under 161 cm⁻¹, which together add only 0.07.", "Optical vibrations at Γ, without the longitudinal shift, in cm⁻¹: 68* (×2), 92, 114*, 161* (×2), 258* (×2), 296* (×2), 309*, 310, 324, 342, 408, 473, 478* (×2), 515* (×2), 516*. Those marked * are infrared-active. The lowest one's kinetic energy is 81% Cd and 17% P, and the highest one's 55% P and 45% Si. With the field that a long polar wave brings, the highest frequency in any direction is 539 cm⁻¹."]}, "run_times": {"this_calculation": ["Our DFT code, HSE06+D3 DFPT Γ-point phonons with their ground state (8 atoms, 75 k-points): 2.9 min on 32 vCPUs (Intel Xeon).", "Our DFT code, r²SCAN DFPT Γ-point phonons with their ground state, 2 runs (8 atoms): 9 s (75 k-points) and 11 s (147 k-points) on 16 vCPUs (AMD EPYC).", "Our DFT code, HSE06 single point (8 atoms, 75 k-points): 14 s on 16 vCPUs (AMD EPYC).", "Our DFT code, HSE06 DFPT permittivity and Born charges with their ground state (8 atoms, 75 k-points): 3.5 min on 32 vCPUs (AMD EPYC).", "Our DFT code, r²SCAN DFPT permittivity and Born charges with their ground state (8 atoms, 75 k-points): 94 s on 4 vCPUs (Intel Xeon).", "Our DFT code, r²SCAN DFPT permittivity and Born charges with their ground state (8 atoms, 147 k-points, 147-point k-mesh for the density and further k-points of its own for the field's response): 13 s on 16 vCPUs (AMD EPYC).", "Together these used 3.7 vCPU-hours."]}}